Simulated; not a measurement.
{"formula": "Rb2LiVCl6", "space_group": "C2/m", "property": "magnetic ordering temperature, exchange couplings and magnons", "method": {"name": "r²SCAN+U (U = 1 eV on V) fit to collinear orders' energies, with a classical Monte Carlo", "program": "The DFT code and UppASD 6.0.2", "known_error": "On oxides and fluorides with a U it was mostly too low, and came within a quarter of the measured ordering temperature for 7 of 9 in our first test but only 1 of 11 in a second, where it gave 0.1 to 2 times the measured one, and it was far too high for a ferromagnetic iodide."}, "notes": ["These values belong to the calculated collinear order, which may well not be the real one, and another order would have others.", "The couplings are from the energies of collinear orders, with the relaxed crystal held. 13 runs were made, in cells of up to 40 atoms. The k-meshes have 12 to 24 points.", "The model leaves out anisotropy, which can hold a collinear order against a small gain.", "The Curie–Weiss temperature is much rougher than an ordering temperature, and can have the wrong sign where couplings compete.", "A coupling's neighbours are the number of such pairs that an atom of its first site has, on average.", "With the same couplings, quantum spins S would have mean-field and Curie–Weiss temperatures (S + 1)/S times as large as these classical ones.", "With a U the couplings and magnons may still be too strong. Classical spins order too low, which can hide that in the temperature.", "An element's sites are numbered as they come in the structure.", "The remaining notes are on the crystal's structure and ground state.", "In our tests on five chlorides and bromides, the gap in r²SCAN with a U was up to 1.5 eV too narrow.", "r²SCAN+U can choose the wrong magnetic order, or give one to a crystal that really has none.", "With a U, an order of the d orbitals can distort a crystal far more than it really does."], "caution": "The crystal's structure or ground state is in some doubt; see the notes after the results.", "values": {"curie_temperature_K": null, "mean_field_temperature_K": null, "curie_weiss_temperature_K": 1.4, "model_keeps_the_order": false, "magnon_bandwidth_meV": null, "mean_spins_with_what_they_induce_μB": {"V1": 2.0, "V2": 2.0}, "chief_couplings": [{"pair": "V2–V2", "distance_Å": 7.05, "neighbours": 2, "J_meV": -0.04}, {"pair": "V1–V1", "distance_Å": 7.05, "neighbours": 2, "J_meV": -0.1}, {"pair": "V1–V1", "distance_Å": 7.05, "neighbours": 4, "J_meV": 0.05}, {"pair": "V1–V2", "distance_Å": 7.12, "neighbours": 2, "J_meV": 0.12}, {"pair": "V1–V2", "distance_Å": 7.12, "neighbours": 4, "J_meV": 0.04}]}, "structure": {"cell": {"a": 12.209, "b": 7.045, "c": 12.38, "beta": 109.17}, "sites": [["Rb", "4i", 0.1258, 0, 0.3775], ["Rb", "4i", 0.2916, 0, 0.8728], ["Li", "4i", 0.4132, 0, 0.2381], ["V", "2a", 0, 0, 0], ["V", "2d", 0, 0.5, 0.5], ["Cl", "4i", 0.1986, 0, 0.1208], ["Cl", "4i", 0.382, 0, 0.6219], ["Cl", "8j", 0.042, 0.2407, 0.8826], ["Cl", "8j", 0.1189, 0.2621, 0.6203]], "relaxed_in": "r²SCAN+U (U = 1 eV on V)", "starting_structure": "a calculated one from the Materials Cloud three-dimensional crystals database, as copied in the data set Massive Atomic Diversity"}, "ground_state": {"method": "r²SCAN+U", "program": "dft", "energy_above_hull_meV_per_atom": 0, "magnetic_order": "ferromagnetic", "kind_of_order_is_decided_in_this_method": false}, "notes_on_the_results": {"notes": ["They are fitted to E = −Σ J e·e over pairs of unit vectors, so a positive J favours parallel spins. There are 6 couplings, out to 7.1 Å, which take in those of longer bonds. Of the couplings, 1 is too small to tell from none, and taken as none. The fit misses the energies by 0.00 meV per spin, where those energies span 0.40 meV per spin.", "All of one atom's couplings add up to: V1 +0.42, V2 +0.31 meV.", "Cooled in UppASD, the model ends in a spiral with a period of about 20 Å, 0.04 meV per spin below this order. That gain is 17.2% of the cooled state's energy. In that state the V1–V1 pairs at 7.05 Å that are parallel in this order have a mean cosine of +0.10, and the V1–V2 pairs at 7.12 Å that are parallel in this order have a mean cosine of +0.63.", "In a classical Monte Carlo (UppASD) the cooled state orders at 0.99 K, against 1.7 K in mean field. Since that state isn't the collinear order that was calculated, neither of its temperatures is given as a value.", "The remaining notes are on the crystal's structure and ground state.", "The crystal's structure is within 0.1 Å of space group R-3m.", "The crystal's relaxation began in space group R-3m with 20 atoms in the primitive cell, and didn't keep that symmetry.", "The magnetic order is undecided, since the lowest states are too close to rank with confidence. The spins lie 7.0 Å or more apart and hardly couple, so they would be paramagnetic at all but the lowest temperatures.", "The gap depends on the order: in r²SCAN+U and on the same k-points, another state, with opposed spins and no net moment, has a gap that is 0.10 eV wider."]}, "run_times": {"this_property": ["r²SCAN+U single point, 11 runs (40 atoms, 12 k-points, spin-polarised): 12 to 29 s each on 16 vCPUs (AMD EPYC), summing to 4.0 min.", "r²SCAN+U single point, 2 runs (20 atoms, 24 k-points, spin-polarised): 25 to 29 s each on 4 vCPUs (AMD EPYC).", "UppASD, classical Heisenberg Monte Carlo temperature scan with the model's ground state (2 spins and 10 couplings per cell, supercells of some thousands of spins): 35 s on 16 vCPUs (AMD EPYC).", "Together these used 76 vCPU-minutes."]}}